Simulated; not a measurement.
{"formula": "(H3O)Cl·H2O", "space_group": "P2_1/c", "property": "spin–orbit splittings at the band edges", "method": {"name": "r²SCAN with spin–orbit coupling", "program": "dft", "known_error": "In our tests on 11 semiconductors with no atom heavier than tellurium, r²SCAN's split-off energies were typically 5% under the measured ones (in Carrier and Wei, arXiv:cond-mat/0403409), while its gaps are usually too narrow, and its spin splittings have had only one test against measurement (Sakano et al., arXiv:1205.3005)."}, "notes": ["The bands, and so the gap, were made self-consistent with spin–orbit coupling, with no atom moved.", "The crystal has an inversion, which with time reversal keeps every level twofold, so no band's spins are split.", "The remaining notes are on the crystal's structure and ground state.", "In a crystal of molecules, the gap in r²SCAN+rVV10 was typically 35 to 45% narrower than by G₀W₀ in our tests."], "structure": {"cell": {"a": 3.848, "b": 11.877, "c": 6.743, "beta": 100.82}, "sites": [["O", "4e", 0.079, 0.1243, 0.0238], ["O", "4e", 0.1734, 0.5552, 0.1971], ["H", "4e", 0.0483, 0.5955, 0.3522], ["H", "4e", 0.1028, 0.6468, 0.5961], ["H", "4e", 0.23, 0.1915, 0.0675], ["H", "4e", 0.2577, 0.6017, 0.0959], ["H", "4e", 0.2775, 0.0198, 0.6942], ["Cl", "4e", 0.4584, 0.6744, 0.8473]], "relaxed_in": "r²SCAN+rVV10", "starting_structure": "a measured one from the Crystallography Open Database"}, "values": {"r²SCAN_gap_without_the_coupling_eV": 5.9, "r²SCAN_gap_with_the_coupling_eV": 5.89, "valence_top_at": "Γ", "conduction_bottom_at": "Γ", "valence_spin_splitting_meV": 0, "valence_spin_splitting_coefficient_α_eV_Å": 0, "conduction_spin_splitting_meV": 0, "conduction_spin_splitting_coefficient_α_eV_Å": 0}, "ground_state": {"method": "r²SCAN+rVV10", "program": "dft", "energy_above_hull_meV_per_atom": 2, "magnetic_order": "none"}, "notes_on_the_results": {"notes": ["Without the coupling, neither edge is a threefold level that lies clear of the other bands, so no split-off energy is given."]}, "run_times": {"this_property": ["r²SCAN single point (32 atoms, 30 k-points): 10 s on 4 vCPUs (AMD EPYC).", "r²SCAN single point (32 atoms, 140 k-points): 10 s on 16 vCPUs (AMD EPYC).", "r²SCAN single point with band energies (32 atoms, 30 k-points, bands at 88 k-points): 8 s on 16 vCPUs (AMD EPYC).", "r²SCAN single point with band energies (32 atoms, 30 k-points, bands at 5 k-points): 10 s on 4 vCPUs (AMD EPYC).", "r²SCAN+SOC single point with band energies (32 atoms, 30 k-points, with a search for the band edges over many further k-points): 16 s on 16 vCPUs (AMD EPYC).", "Together these used 10 vCPU-minutes."]}}